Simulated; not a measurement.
{"formula": "Cu2MoO5", "space_group": "C2/m", "property": "surface energy and band edges", "of": {"face": "(1 1 -1)", "terminations": ["CuO (out of CuO2), with O at 0.31 Å, Mo at 1.09 Å, O at 1.58 Å and Cu at 1.79 Å beneath it as cut", "O (out of CuO2), with O at 0.35 Å beneath it as cut"]}, "method": {"name": "r²SCAN on a slab", "program": "dft"}, "notes": ["Those differ slightly, which adds to the error of any difference between the runs, and can by itself fail a check.", "The cut isn't flat, but goes round some atoms.", "The cut breaks 16.2 Cu–O (1.95 to 2.44 Å) bonds per nm², for the two new faces together.", "The slab's two sides differ, so its energy and stress are their means, and any pair of numbers is in the order of the terminations.", "The slab is bare and stoichiometric. A learned potential (PET-OMat) chose its cut.", "The remaining notes are on the crystal's structure and ground state.", "r²SCAN can choose the wrong magnetic order, or give one to a crystal that really has none."], "caution": "Some of these results are doubtful; see the notes after them.", "structure": {"cell": {"a": 9.504, "b": 6.497, "c": 8.074, "beta": 121.23}, "sites": [["Cu", "4e", 0.25, 0.25, 0], ["Cu", "4i", 0.0578, 0, 0.1992], ["Mo", "4i", 0.4089, 0, 0.69], ["O", "4i", 0.1548, 0, 0.0345], ["O", "4i", 0.2584, 0, 0.4409], ["O", "4i", 0.319, 0, 0.8304], ["O", "8j", 0.0361, 0.2748, 0.7523]], "relaxed_in": "r²SCAN", "starting_structure": "a calculated one from the Open Quantum Materials Database", "slab": {"atoms": 160, "thickness_A": 24.6, "surface_cell": {"a": 8.71, "b": 10.36, "gamma": 73.7}}}, "values": {"mean_surface_energy_J_per_m2": null, "ionisation_energy_eV": null, "electron_affinity_eV": null}, "ground_state": {"method": "r²SCAN", "program": "dft", "energy_above_hull_meV_per_atom": 31, "magnetic_order": "antiferromagnetic"}, "notes_on_the_results": {"notes": ["As cut, the slab has an electric field inside, from a polar cut or from charge that passes between its sides, and it wasn't relaxed. Another termination of this face needn't have one. Such a field tilts a slab's levels, and makes its energy depend on its thickness. So its figures are unreliable, and none is given as a value.", "The remaining notes are on the crystal's structure and ground state.", "In its magnetic order, a distortion shifts atoms by up to 0.02 Å, which is averaged out in the structure that is given.", "Without a U, the gap in r²SCAN of a compound with moments on an open d shell can be several times too narrow."], "on_the_method": {"known_error": "None applies, since it gives no value."}}, "run_times": {"this_property": ["The learned potential PET-OMat, first guess at the structure, which DFT may not use (32 atoms): 15 s on 4 vCPUs (AMD EPYC).", "The learned potential PET-OMat, screening and relaxations of candidate slabs, 4 runs: from 2.2 min (at most 96 atoms, 1 face) to 13 min (at most 195 atoms, 6 faces) on 16 vCPUs (AMD EPYC), summing to 32 min.", "r²SCAN relaxation in a fixed cell, 6 runs (spin-polarised, cell with vacuum): from 82 s (64 atoms, 6 k-points, 7 steps) to 14 min (160 atoms, 9 k-points, 7 steps) on 16 vCPUs (AMD EPYC), summing to 33 min.", "r²SCAN single point, 15 runs (spin-polarised): from 18 s (32 atoms, 30 k-points) to 9.8 min (160 atoms, 12 k-points, cell with vacuum) on 16 vCPUs (AMD EPYC), summing to 41 min.", "r²SCAN single point, 2 runs (160 atoms, 42 k-points, spin-polarised, cell with vacuum): 36 to 37 min each on 32 vCPUs (Intel Xeon).", "r²SCAN single point with band energies, 4 runs (spin-polarised): from 18 s (32 atoms, 24 k-points, bands at 1 k-point) to 16 min (160 atoms, 12 k-points, bands at 17 k-points, cell with vacuum) on 16 vCPUs (AMD EPYC), summing to 31 min.", "HSE06 single point with band energies (32 atoms, 24 k-points, bands at 3 k-points, spin-polarised): 77 s on 32 vCPUs (AMD EPYC).", "HSE06 single point (64 atoms, 6 k-points, spin-polarised, cell with vacuum): 69 min on 32 vCPUs (AMD EPYC).", "HSE06 single point, with its SCF unconverged (96 atoms, 4 k-points, spin-polarised, cell with vacuum): 41 min on 32 vCPUs (Intel Xeon).", "HSE06 single point, out of memory (96 atoms, 4 k-points, spin-polarised, cell with vacuum): 65 s on 16 vCPUs (AMD EPYC).", "r²SCAN single point, with its SCF unconverged (160 atoms, 6 k-points, spin-polarised, cell with vacuum): 83 min on 16 vCPUs (AMD EPYC).", "r²SCAN single point (160 atoms, 6 k-points, spin-polarised, cell with vacuum): 3.0 h on 32 vCPUs (Intel Xeon).", "HSE06 single point, unfinished (64 atoms, 6 k-points, spin-polarised, cell with vacuum): 6.0 h on 16 vCPUs (AMD EPYC).", "Together these used 349 vCPU-hours.", "These runs were for 4 cuts of its faces together."]}}